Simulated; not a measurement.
{"formula": "KH2F3", "space_group": "C2/c", "property": "refractive index and optical absorption", "method": {"name": "r²SCAN by independent particles, moved to HSE06's gap, without excitons, local fields, phonons or spin–orbit coupling", "program": "dft", "known_error": "In our tests on 54 crystals with direct gaps over 1.2 eV, it missed the refractive index measured below the gap by 3% on average, while Abbe numbers were about a quarter too high, and absorption near the edge was often only half the measured."}, "notes": ["The onsets rest on HSE06's gap, which is too narrow in such halides, and leave out excitons, which lower a real edge and so take back part of that error. In our tests on five, that gap lay from 1.5 eV under the measured edge of absorption to 0.3 above it.", "The remaining notes are on the crystal's structure and ground state.", "The gap of a halide in r²SCAN is typically 25 to 35% too narrow, by our tests."], "caution": "The crystal's structure or ground state is in some doubt; see the notes after the results.", "values": {"refractive_index_at_long_wavelengths": 1.35, "electronic_permittivity": 1.82, "refractive_index_at_589_nm": 1.35, "refractive_index_at_589_nm_by_polarisation": {"at 8° from c": 1.32, "along b": 1.36, "nearly perpendicular to the bc plane": 1.37}, "birefringence_at_long_wavelengths": 0.053, "birefringence_at_589_nm": 0.054, "abbe_number": 130, "onset_of_direct_absorption_at_1_per_μm_eV": 9.81, "onset_above_band_gap_eV": 0.16, "onset_of_direct_absorption_at_10_per_μm_eV": 10.46, "direct_absorption_at_589_nm_per_μm": 0, "efficiency_of_an_ideal_solar_cell_0.5_μm_thick_by_direct_absorption_percent": 0.0}, "measured": ["Measured on KF(HF)2 (phase not stated): refractive index 1.305 (at 589 nm, least principal value).", "Measured on KF(HF)2 (phase not stated): refractive index 1.311 (at 589 nm, middle principal value).", "Measured on KF(HF)2 (phase not stated): refractive index 1.315 (at 589 nm, greatest principal value)."], "structure": {"cell": {"a": 8.322, "b": 6.351, "c": 6.056, "beta": 115.63}, "sites": [["K", "4e", 0, 0.1533, 0.25], ["H", "8f", 0.1348, 0.3986, 0.8059], ["F", "4e", 0, 0.7313, 0.25], ["F", "8f", 0.228, 0.4875, 0.3348]], "relaxed_in": "r²SCAN", "starting_structure": "a calculated one from the Alexandria database"}, "ground_state": {"method": "r²SCAN", "program": "dft", "energy_above_hull_meV_per_atom": 10, "magnetic_order": "none"}, "notes_on_the_results": {"notes": ["Every transition is moved up by 1.37 eV, which makes the least direct gap 9.66 eV, as in HSE06. That is also its band gap, to within 0.02 eV.", "The transition across r²SCAN's least direct gap, at Γ, is forbidden or nearly so: its Kane energy 2|p|²/m is under 0.01 eV. The first transition at that point whose mean Kane energy is 1 eV or more lies 0.14 eV higher.", "Some polarisation reaches 1 per μm at 9.78 eV, and at 10.01 eV all of them do, a spread of 0.23 eV. The first polarisation lies at 4° from a and the last nearly perpendicular to the ab plane, 89° apart.", "Up to 17 eV, the mean ε₂, smoothed by 0.1 eV, has peaks of 1.2 at 14.3 eV and 1.0 at 16.2 eV.", "The remaining notes are on the crystal's structure and ground state.", "The crystal's relaxation moved far from the starting structure.", "The crystal lies 10 meV per atom above another structure of this formula, one built by analogy with a form of CsH₂F₃, in space group P2_12_12_1."]}, "run_times": {"this_property": ["HSE06 single point with band energies (12 atoms, 36 k-points, bands at 4 k-points): 11 s on 16 vCPUs (Intel Xeon).", "r²SCAN single point with independent-particle optics (12 atoms, 120 k-points, 60-point k-mesh for the optics, 72 bands, k·p interpolation between the k-points): 55 s on 4 vCPUs (Intel Xeon).", "r²SCAN single point with independent-particle optics (12 atoms, 120 k-points, 1 k-point for the optics, 28 empty bands): 12 s on 4 vCPUs (Intel Xeon).", "Together these used 7.4 vCPU-minutes."]}}